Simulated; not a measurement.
{"formula": "InSbSe3", "space_group": "Cmc2_1", "property": "electric field gradients and quadrupole couplings", "method": {"name": "r²SCAN+rVV10", "program": "dft", "known_error": "In our tests on 74 crystals, 83 quadrupole couplings of various elements lay typically 10% from the measured ones, and within 25% four times in five, though small ones can be far off."}, "notes": ["The gradients are for atoms at rest. Vzz is the tensor's principal value of largest size. A coupling is the size of eQVzz/h, for the isotope's tabulated quadrupole moment Q (Stone, IAEA, INDC(NDS)-0833, 2021). A site's number counts its element's sites in the structure's order.", "Spin–orbit coupling is left out, which can move the gradients at and beside In and Sb. In our tests it moved some heavy elements' by next to nothing, and Bi's in Bi₂Se₃ by over half."], "caution": "The crystal's structure or ground state is in some doubt; see the notes after the results.", "values": {"sites": {"In": {"Vzz_1e21_V_per_m2": 6.27, "asymmetry": 0.25, "isotope": "115In", "quadrupole_coupling_size_MHz": 117, "highest_NQR_line_MHz": 19.4}, "Sb": {"Vzz_1e21_V_per_m2": -4.99, "asymmetry": 0.32, "Vzz_axis": "at 48° to its shortest bond (to Se)", "isotope": "121Sb", "quadrupole_coupling_size_MHz": 65.6, "highest_NQR_line_MHz": 19.3}, "Se1": {"Vzz_1e21_V_per_m2": -12.4, "asymmetry": 0.71}, "Se2": {"Vzz_1e21_V_per_m2": -6.47, "asymmetry": 0.35}, "Se3": {"Vzz_1e21_V_per_m2": 9.0, "asymmetry": 0.67}}}, "structure": {"cell": {"a": 3.953, "b": 19.818, "c": 6.822}, "sites": [["In", "4a", 0, 0.1587, 0], ["Sb", "4a", 0, 0.3515, 0.0042], ["Se", "4a", 0, 0.0749, 0.6716], ["Se", "4a", 0, 0.2541, 0.3499], ["Se", "4a", 0, 0.4169, 0.6603]], "relaxed_in": "r²SCAN+rVV10", "starting_structure": "a calculated one from the Alexandria database"}, "ground_state": {"method": "r²SCAN+rVV10", "program": "dft", "energy_above_hull_meV_per_atom": 22, "magnetic_order": "none"}, "notes_on_the_results": {"notes": ["By Löwdin's projections, Sb's p orbital along the axis of Vzz holds 0.85 electrons, and the two across it 0.81 each on average. These counts move charge from anions to cations, so they compare only between sites with like neighbours, and to about 0.03 electron. In our tests an imbalance of under 0.2 electron followed the gradient poorly.", "The remaining notes are on the crystal's structure and ground state.", "The crystal lies 22 meV per atom above another structure of this formula, one from the Materials Project in space group Pnma.", "In r²SCAN+rVV10, a gap as narrow as this crystal's is often half the real one, or less."]}, "run_times": {"this_property": ["r²SCAN+rVV10 single point with electric field gradients (10 atoms, 144 k-points): 40 s on 4 vCPUs (AMD EPYC).", "r²SCAN+rVV10 single point (10 atoms, 144 k-points): 50 s on 4 vCPUs (AMD EPYC).", "Together these used 6.0 vCPU-minutes."]}}